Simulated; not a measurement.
{"formula": "Hf3NiRhAuAl3", "space_group": "P-6", "property": "relaxed structure and formation energy", "method": {"name": "r²SCAN", "program": "our DFT code", "known_error": "On alloys and other crystals with few anions or none in our tests, it missed measured formation enthalpies by 0.05 eV per atom and volumes by 1.5% on average. Its competing phases and elements may have used any of our builds. Put on one zero, their energies agreed within 0.13 meV per atom in nine of ten, but about one magnetic run in fifty ended in another state."}, "notes": ["A learned potential took the relaxation's first steps, and DFT finished it. No distortion of lower symmetry was looked for, except any that an order of spins or orbitals brings, so the crystal may be unstable against one.", "The values with spin–orbit coupling rest on a further run, with no atom moved. All the others leave it out. In our tests on six compounds, our DFT code and VASP differed by 0.01 eV per atom on average in the coupling's effect on the formation energy.", "The hull is built from a list of measured and predicted phases of these elements, in the same method. Most of those were relaxed by a learned potential and then loosely by DFT, which in a few left the potential's cell as it was.", "In our tests the cohesive energies of 22 transition metals missed by 0.4 eV per atom on average, and a compound carries its elements' errors in proportion.", "The states at the Fermi level are averaged over about 0.1 eV.", "Our list of phases has no other structure of this formula, so none was compared."], "structure": {"cell": {"a": 7.097, "c": 3.472}, "sites": [["Hf", "3j", 0.017, 0.4037, 0], ["Ni", "1a", 0, 0, 0], ["Rh", "1d", "1/3", "2/3", 0.5], ["Au", "1f", "2/3", "1/3", 0.5], ["Al", "3k", 0.246, 0.2424, 0.5]], "relaxed_in": "r²SCAN", "before_relaxation": {"source": "a calculated one from the Open Quantum Materials Database", "space_group": "P-6", "cell": {"a": 7.142, "c": 3.479}, "sites": [["Hf", "3j", 0.018, 0.4037, 0], ["Ni", "1a", 0, 0, 0], ["Rh", "1d", "1/3", "2/3", 0.5], ["Au", "1f", "2/3", "1/3", 0.5], ["Al", "3k", 0.2477, 0.2441, 0.5]]}}, "values": {"formation_energy_eV_per_atom": -0.765, "energy_above_hull_meV_per_atom": 1, "cohesive_energy_eV_per_atom": 5.58, "band_gap_eV": 0.0, "states_at_fermi_level_per_eV_per_atom": 0.22, "unenhanced_sommerfeld_coefficient_mJ_per_K2_per_mol_of_atoms": 0.52, "density_g_per_cm3": 10.69, "volume_Å3_per_atom": 16.83, "magnetic_order": "none", "formation_energy_with_spin_orbit_eV_per_atom": -0.78, "band_gap_with_spin_orbit_eV": 0.0, "states_at_fermi_level_with_spin_orbit_per_eV_per_atom": 0.22, "dimensions_of_bonding": 3, "is_polar": false, "nearest_neighbours_Å": {"Ni–Al": 2.45, "Hf–Rh": 2.71, "Au–Al": 2.72}, "neighbours": {"Hf": "2 Rh at 2.71 Å, 1 Ni at 2.81 Å, 2 Au at 2.86 Å, 6 Al (2 at 2.97, 2 at 3.04 and 2 at 3.09 Å) and 4 Hf (2 at 3.47 and 2 at 3.61 Å)", "Ni": "6 Al at 2.45 Å and 3 Hf at 2.81 Å", "Rh": "6 Hf at 2.71 Å and 3 Al at 2.75 Å", "Au": "3 Al at 2.72 Å and 6 Hf at 2.86 Å", "Al": "2 Ni at 2.45 Å (90° apart), 1 Au at 2.72 Å, 1 Rh at 2.75 Å, 6 Hf (2 at 2.97, 2 at 3.04 and 2 at 3.09 Å) and 2 Al at 3.00 Å"}, "shortest_distances_of_other_pairs_Å": {"Ni–Ni": 3.47, "Rh–Rh": 3.47, "Au–Au": 3.47}, "lowest_mixture_of_other_formulas": [{"formula": "Hf3RhAu2Al3", "space_group": "P-62m", "share_of_atoms": 0.5, "formation_energy_eV_per_atom": -0.776, "structure_is_from": "OQMD"}, {"formula": "HfNiAl", "space_group": "P-62m", "share_of_atoms": 0.25, "formation_energy_eV_per_atom": -0.674, "structure_is_from": "the Materials Project"}, {"formula": "Hf3NiRh2Al3", "space_group": "P-62m", "share_of_atoms": 0.25, "formation_energy_eV_per_atom": -0.837, "structure_is_from": "OQMD"}], "energy_above_that_mixture_meV_per_atom": 1}, "notes_on_the_results": {"notes": ["The formation energy is relative to hcp Hf, ferromagnetic fcc Ni, fcc Rh, fcc Au and fcc Al.", "No lower state came from starting with parallel spins."]}, "run_times": {"relaxation_and_ground_state": ["The learned potential PET-OMat, first guess at the structure, which DFT may not use (9 atoms): 6 s on 4 vCPUs (Intel Xeon).", "Our DFT code, r²SCAN single point, 5 runs (9 atoms): from 12 s (250 k-points, light settings) to 24 s (686 k-points) on 4 vCPUs (AMD EPYC), summing to 84 s.", "Our DFT code, r²SCAN relaxation, 2 runs (9 atoms): 12 s (297 k-points, 5 steps) and 14 s (686 k-points, 4 steps) on 16 vCPUs (AMD EPYC).", "Our DFT code, r²SCAN single point with band energies (9 atoms, 396 k-points, bands at 204 k-points): 14 s on 16 vCPUs (AMD EPYC).", "Our DFT code, r²SCAN single point with density of states (9 atoms, 144 k-points, 1,152-point k-mesh for the density of states): 21 s on 4 vCPUs (AMD EPYC).", "Our DFT code, r²SCAN+SOC single point with density of states (9 atoms, 144 k-points, 1,152-point k-mesh for the density of states): 26 s on 16 vCPUs (AMD EPYC).", "Together these used 25 vCPU-minutes."]}}